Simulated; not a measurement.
{"formula": "Zr2Pd8Si", "space_group": "Immm", "property": "orbital make-up of the electronic states", "method": {"name": "r²SCAN, with Löwdin's projections of the states", "program": "our DFT code", "known_error": "In our tests on 61 crystals, our DFT code and VASP agreed within 0.05 eV on a centre and 1 point on a share nine times in ten, but another choice of orbitals often changes a share by 10 to 60% of itself, and typically moves a centre by 0.1 eV, or by 0.3 for an early metal's d and 0.7 for a metal's p."}, "notes": ["Our DFT code projects the states on free atoms' orbitals, made orthogonal by Löwdin's method, and our own script averages over energy, so counts and shares are approximate.", "A shell's centre is the mean energy of the middle 80% of its filled states, over all its element's atoms, and its marks are the means around their 10% and 90% points. Its count includes its share of the bonds, so a formally empty shell has one too.", "Energies are from the Fermi level, and states are counted down to −12 eV, or −17 for Zr 4d and Si 3p. A shell may have gaps between its marks, so its centre is a mean and needn't be a level. Weight in a distant band can pull a mark far out, and the centre too.", "Densities of states are of both spins, and are converged to about 5%, except beside narrow peaks and in dips. Those at the Fermi level are averaged over about 0.1 eV, so beside a steep edge they take in its tail.", "The rest of the states lies in shells that aren't named, such as most elements' outer s, or in no orbital, as between the atoms. Most metals' empty p shells aren't projected on, so their neighbours' counts and shares take in part of that weight."], "values": {"filled_shells": {"Zr 4d": {"electrons_per_atom": 2.8, "centre_eV": -2.96, "lower_mark_eV": -5.2, "upper_mark_eV": -0.5}, "Pd 4d": {"electrons_per_atom": 9.3, "centre_eV": -3.34, "lower_mark_eV": -5.2, "upper_mark_eV": -1.6}, "Si 3p": {"electrons_per_atom": 2.8, "centre_eV": -4.16, "lower_mark_eV": -6.1, "upper_mark_eV": -0.7}}, "states_at_the_fermi_level_per_eV_per_atom": 0.32, "mean_states_per_eV_per_atom_in_ranges_from_the_fermi_level": {"−1.5 to 0 eV": 0.6, "−0.3 to 0 eV": 0.34, "0 to 0.3 eV": 0.28, "0 to 1.5 eV": 0.41}, "shares_at_the_fermi_level_percent": {"Pd 4d": 35, "Zr 4d": 26, "Si 3p": 7, "the rest": 32}, "states_at_the_fermi_level_per_eV_per_atom_of_its_element": {"Zr 4d": 0.46, "Pd 4d": 0.16, "Si 3p": 0.24}}, "structure": {"cell": {"a": 4.587, "b": 5.684, "c": 13.503}, "sites": [["Zr", "4i", 0, 0, 0.1883], ["Pd", "4g", 0, 0.254, 0], ["Pd", "4j", 0.5, 0, 0.3132], ["Pd", "8l", 0, 0.2576, 0.3687], ["Si", "2c", 0.5, 0.5, 0]], "relaxed_in": "r²SCAN", "starting_structure": "a calculated one from the Alexandria database"}, "ground_state": {"method": "r²SCAN", "program": "our DFT code", "energy_above_hull_meV_per_atom": 89, "magnetic_order": "none"}, "notes_on_the_results": {"notes": ["Within 1.5 eV of the Fermi level the density of states, per eV and atom and averaged over about 0.1 eV, is highest (1.13) at −1.30 eV. Within 1.5 eV of the Fermi level it is lowest (0.23) at +0.35 eV."]}, "run_times": {"this_property": ["Our DFT code, r²SCAN single point with density of states (11 atoms, 8×8×8 k-mesh, 15×15×15 k-mesh for the density of states): 94 s on 16 vCPUs (Intel Xeon)."]}}